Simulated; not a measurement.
{"formula": "VCoP", "space_group": "Pnma", "property": "magnetic ground state among collinear orders", "method": {"name": "r²SCAN", "program": "dft", "known_error": "On metals of V to Ni other than oxides and halides in our tests, it told rightly whether a magnet has a net moment or is an antiferromagnet in 82 of 96, made strong magnets' net moments 14% too large on average, and gave moments to 13 of 22 that have no magnetic order."}, "notes": ["The moments are spins alone, and a site's is that within a sphere whose radius is about 0.4 of its atom's shortest bond.", "r²SCAN can give a metal moments that are too large, or that the real one lacks, and can choose the wrong order."], "caution": "Some of these results are doubtful; see the notes after them.", "values": {"magnetic_order": "antiferromagnetic", "kind_of_order_is_decided_in_this_method": true, "net_moment_μB_per_formula_unit": 0.0, "site_moments_μB": {"V": [1.23, -1.23], "Co": [0.14, -0.14]}, "list_of_orders": [{"order": "the ground state's order (spins opposed in all of the V–V pairs at 2.92 Å, all at 3.06 Å and all at 6.31 Å)", "energy_meV_per_magnetic_atom": -26}, {"order": "spins opposed in half of the V–V pairs at 2.92 Å, half at 3.06 Å and half at 6.31 Å (0.6 to 1.1 μB on V)", "energy_meV_per_magnetic_atom": -6.3}, {"order": "spins opposed in none of the V–V pairs at 2.92 Å, half at 3.06 Å and half at 6.31 Å (0.8 μB on V)", "energy_meV_per_magnetic_atom": -3.3}, {"order": "spins opposed in none of the V–V pairs at 2.92 Å, all at 3.06 Å and all at 6.31 Å (0.8 μB on V)", "energy_meV_per_magnetic_atom": -2.9}, {"order": "parallel spins (0.7 μB on V)", "energy_meV_per_magnetic_atom": 0}]}, "structure": {"cell": {"a": 5.818, "b": 3.545, "c": 6.621}, "sites": [["V", "4c", 0.0262, 0.25, 0.1728], ["Co", "4c", 0.1405, 0.25, 0.5619], ["P", "4c", 0.2661, 0.25, 0.8759]], "relaxed_in": "r²SCAN", "starting_structure": "a calculated one from the Materials Project"}, "ground_state": {"method": "r²SCAN", "program": "dft", "energy_above_hull_meV_per_atom": 0}, "notes_on_the_results": {"notes": ["By their coarse meshes of k-points, the list's energies can be several meV off.", "Spins are opposed in all of the V–V pairs at 2.91 Å and in all at 3.08 Å. The spins form alternating (110) layers, 1.5 Å apart.", "This is the lowest state found from 15 collinear starts. The list's distances and energies, per V, are from rougher runs with fewer k-points, on the structure relaxed from parallel spins. With the two compared states relaxed and with the full k-points, this state lies 33 meV per V below parallel spins. The list leaves out further states, from +2.4 up.", "The ground state's bands, in r²SCAN, touch or overlap only slightly, and that functional can close a real gap."]}}